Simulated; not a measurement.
{"formula": "Na2CaFeO4", "space_group": "I-4", "property": "effective masses", "method": {"name": "r²SCAN+U without spin–orbit coupling or phonons, as the bare bands' conductivity masses, averaged over each edge's carriers at 300 K", "program": "The DFT code and BoltzTraP2 26.3.1"}, "notes": ["A carrier's mass is the harmonic mean over directions.", "The distance to the next band is the least at one k-point, among the states within 0.1 eV of the edge.", "The moments are held in their order, which a real crystal may have lost at 300 K. Another order, even of nearly the same energy, can halve or double a heavy mass.", "Values are capped at 50 mₑ. A heavier mass is only rough, and the interpolation's noise can make it far too light.", "The magnetic cell is 4 times as large as the crystal's primitive cell. That folds the bands, so the next band can be the same one, brought from another wavevector.", "These masses can depend strongly on the U, and with the same U two codes differed by a quarter in one of our tests. Real carriers in such a crystal may hop as small polarons, which are left out.", "The remaining notes are on the crystal's structure and ground state.", "In our tests on oxides, the gap in r²SCAN with a U missed measured ones by 0.5 eV on average, and was about as often too wide as too narrow.", "r²SCAN+U can choose the wrong magnetic order, or give one to a crystal that really has none."], "caution": "Some of these results are doubtful; see the notes after them.", "values": {"electron_mass_mₑ": 4.9, "electron_masses_by_direction_mₑ": {"in the ab plane": 4.4, "along c": 6.7}, "electron_density_of_states_mass_mₑ": 4.5, "effective_density_of_conduction_states_at_300_K_per_cm3": 2.4e+20, "distance_to_the_next_conduction_band_of_its_spin_eV": 0.05, "hole_mass_mₑ": 21, "hole_masses_by_direction_mₑ": {"in the ab plane": 15, "along c": "over 50"}, "hole_density_of_states_mass_mₑ": 21, "effective_density_of_valence_states_at_300_K_per_cm3": 2.5e+21, "distance_to_the_next_valence_band_of_its_spin_eV": 0.0}, "structure": {"cell": {"a": 5.579, "c": 6.91}, "sites": [["Na", "2a", 0, 0, 0], ["Na", "2c", 0, 0.5, 0.25], ["Ca", "2b", 0, 0, 0.5], ["Fe", "2d", 0, 0.5, 0.75], ["O", "8g", 0.2109, 0.2855, 0.6573]], "relaxed_in": "r²SCAN+U (U = 2.5 eV on Fe)", "starting_structure": "a calculated one from the Alexandria database"}, "ground_state": {"method": "r²SCAN+U", "program": "dft", "energy_above_hull_meV_per_atom": 91, "magnetic_order": "antiferromagnetic"}, "notes_on_the_results": {"notes": ["Holes: 15.0 mₑ in the ab plane and 88 along c, with a harmonic mean of 20.7. Their density-of-states mass, with all bands and valleys, is 21.2 mₑ. Two bands of one spin meet at the edge, to within 5 meV."], "on_the_method": {"known_error": "We have no test on magnets or on bands as narrow as its electrons' and holes', whose masses depend strongly on the functional and the U, and whose real carriers often hop as small polarons."}}, "run_times": {"this_property": ["r²SCAN+U single point with band energies, 5 runs (32 atoms, 128 k-points, spin-polarised): from 49 s (bands at 1 k-point) to 7.5 min (bands at 320 k-points) on 16 vCPUs (Intel Xeon), summing to 19 min.", "BoltzTraP2, band interpolation and Boltzmann transport (32 atoms, 28 bands, 122 irreducible k-points): 6 s on 4 vCPUs (Intel Xeon).", "Together these used 5.2 vCPU-hours."]}}